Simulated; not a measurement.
{"formula": "Ba2BiMgO6", "space_group": "Fm-3m", "property": "electric field gradients and quadrupole couplings", "method": {"name": "r²SCAN", "program": "dft", "known_error": "In our tests on 74 crystals, none a known magnet or with a U, 83 quadrupole couplings lay typically 10% from the measured ones, but small ones can be far off, and in four salts with nearly degenerate d orbitals Fe's Mössbauer splittings were mostly 1.6 to 3 times too large."}, "notes": ["The gradients are for atoms at rest. Vzz is the tensor's principal value of largest size. A coupling is the size of eQVzz/h, for the isotope's tabulated quadrupole moment Q (Stone, IAEA, INDC(NDS)-0833, 2021).", "Spin–orbit coupling is left out, which can move the gradients at and beside Bi. In our tests it moved some heavy elements' by next to nothing, and Bi's in Bi₂Se₃ by over half.", "The gradients are those of the magnetic state, whose order, uneven filling of the orbitals or slight distortion can give a site a gradient or an asymmetry that the structure's symmetry forbids. Where it makes a site's atoms differ, the largest is given. An NQR line leaves out the hyperfine field of that order, which would split it.", "The remaining notes are on the crystal's structure and ground state.", "r²SCAN can give a metal moments that are too large, or that the real one lacks, and can choose the wrong order."], "caution": "The crystal's structure or ground state is in some doubt; see the notes after the results.", "values": {"sites": {"Ba": {"Vzz_1e21_V_per_m2": 0.0}, "Bi": {"Vzz_1e21_V_per_m2": 0.0}, "Mg": {"Vzz_1e21_V_per_m2": 0.0}, "O": {"Vzz_1e21_V_per_m2": 7.18, "asymmetry": 0.0, "Vzz_axis": "along ⟨100⟩ (along its bonds to Bi and Mg)", "isotope": "17O", "quadrupole_coupling_size_MHz": 4.45, "highest_NQR_line_MHz": 1.33}}}, "structure": {"cell": {"a": 8.344}, "sites": [["Ba", "8c", 0.25, 0.25, 0.25], ["Bi", "4a", 0, 0, 0], ["Mg", "4b", 0.5, 0.5, 0.5], ["O", "24e", 0.2503, 0, 0]], "relaxed_in": "r²SCAN", "starting_structure": "a calculated one from the Open Quantum Materials Database"}, "ground_state": {"method": "r²SCAN", "program": "dft", "energy_above_hull_meV_per_atom": 69, "magnetic_order": "ferromagnetic"}, "notes_on_the_results": {"notes": ["Among the atoms of O, Vzz lies along 3 different directions.", "By Löwdin's projections, O's p orbital along the axis of Vzz holds 1.57 electrons, and the two across it 1.73 each on average. These counts move charge from anions to cations, so they compare only between sites with like neighbours, and to about 0.03 electron. In our tests an imbalance of under 0.2 electron followed the gradient poorly.", "The remaining notes are on the crystal's structure and ground state.", "The crystal's carriers and moments are those of holes in its anions' p bands. A functional without exact exchange spreads such holes too far, and so can a hybrid on the same symmetric structure. A real crystal would probably trap them, on single anions or in bonds between two, and not be a magnetic metal."]}, "run_times": {"this_property": ["r²SCAN single point with electric field gradients, 2 runs (10 atoms, spin-polarised): 14 s (11×11×11 k-mesh) and 16 s (14×14×14 k-mesh) on 16 vCPUs (AMD EPYC).", "r²SCAN single point (10 atoms, 9×9×9 k-mesh, spin-polarised): 32 s on 4 vCPUs (AMD EPYC).", "Together these used 10 vCPU-minutes."]}}